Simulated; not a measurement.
{"formula": "LaRh2", "space_group": "Fd-3m", "property": "relaxed structure and ground state", "method": {"name": "revPBE", "program": "dft", "in_general": "The crystal is relaxed with density functional theory in a plane-wave PAW code, using revPBE, a GGA functional, with spin. DFT starts from a learned potential's guess (PET-MAD or PET-OMat) where that lies near the starting structure, and from the starting structure too where the guess goes far. A few collinear magnetic orders are tried wherever a moment survives, and the relaxation keeps the starting symmetry unless such an order lowers it. All this is at 0 K, for perfectly ordered crystals, without zero-point energy, spin–orbit coupling, a Hubbard U or long-range dispersion forces."}, "values": {"volume_Å3_per_atom": 19.33, "density_g_per_cm3": 9.87, "formation_energy_eV_per_atom": -0.671, "band_gap_eV": 0.0, "magnetic_order": "none"}, "structure": {"origin_choice": 2, "cell": {"a": 7.742}, "sites": [["La", "8a", 0.125, 0.125, 0.125], ["Rh", "16d", 0.5, 0.5, 0.5]], "relaxed_in": "revPBE", "starting_structure": "a measured one from the Crystallography Open Database", "before_relaxation": {"space_group": "Fd-3m", "origin_choice": 2, "cell": {"a": 7.628}, "sites": [["La", "8a", 0.125, 0.125, 0.125], ["Rh", "16d", 0.5, 0.5, 0.5]]}}, "measured": ["Measured at an unlisted temperature: a = 7.628 Å (Transactions of the Metallurgical Society of AIME 245, 1561, 1969; COD 1539384). The relaxed volume is 4.5% larger."], "notes_on_the_results": {"notes": ["Relaxed LaRh₂: space group Fd-3m, 6 atoms in the primitive cell, 19.33 Å³ per atom, 9.87 g/cm³", "Neighbours: La has 12 Rh at 3.21 Å and 4 La at 3.35 Å. Rh has 6 Rh at 2.74 Å and 6 La at 3.21 Å [icosahedron].", "Formation energy: −0.671 eV per atom, from double hcp La (space group P6_3/mmc) and fcc Rh (space group Fm-3m).", "Magnetism: no moments. No lower state came from starting with parallel spins.", "Band gap (revPBE): none, so it is a metal. The density of states at the Fermi level, averaged over about 0.1 eV, is 0.46 per eV per atom."]}, "run_times": {"this_calculation": ["The learned potential PET-MAD, first guess at the structure, which DFT may not use (6 atoms): 12 s on 4 vCPUs (AMD EPYC).", "revPBE single point, 5 runs (6 atoms): from 4 s (7×7×7 k-mesh, light settings) to 7 s (9×9×9 k-mesh) on 4 vCPUs (AMD EPYC), summing to 27 s.", "revPBE relaxation (6 atoms, 7×7×7 k-mesh, 4 steps): 5 s on 4 vCPUs (AMD EPYC).", "revPBE single point with band energies (6 atoms, 7×7×7 k-mesh, bands at 72 k-points): 6 s on 4 vCPUs (AMD EPYC).", "Together these used 3.3 vCPU-minutes."]}}